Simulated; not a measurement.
{"formula": "Ra2EuSbO6", "space_group": "Fm-3m", "property": "orbital make-up of the electronic states", "method": {"name": "r²SCAN, with Löwdin's projections of the states", "program": "our DFT code", "known_error": "In our tests on 61 crystals, our DFT code and VASP agreed within 0.05 eV on a centre and 1 point on a share nine times in ten, but another choice of orbitals often changes a share by 10 to 60% of itself, and typically moves a centre by 0.1 eV, or by 0.3 for an early metal's d and 0.7 for a metal's p."}, "notes": ["Our DFT code projects the states on free atoms' orbitals, made orthogonal by Löwdin's method, and our own script averages over energy, so counts and shares are approximate.", "A shell's centre is the mean energy of the middle 80% of its filled states, over all its element's atoms, and its marks are the means around their 10% and 90% points. Its count includes its share of the bonds, so a formally empty shell has one too.", "What a shell has below the lowest energy that is counted, as in the 2s bands of N, O and F, is left out, so its count can be short.", "Energies are from the valence-band top, and states are counted down to −12 eV, or −17 for Sb 5s. A shell may have gaps between its marks, so its centre is a mean and needn't be a level. Weight in a distant band can pull a mark far out, and the centre too.", "The shares of the highest filled and the lowest empty state are means over any states that are degenerate with them. Those within 0.3 eV can differ, since a flatter band nearby can outweigh that state.", "The rest of the states lies in shells that aren't named, such as most elements' outer s, or in no orbital, as between the atoms. Most metals' empty p shells aren't projected on, so their neighbours' counts and shares take in part of that weight.", "The empty d shell of Ra is projected on for the shares, and not for the counts.", "The d shells of Ra and Eu are wide enough to take in part of the neighbours' states, so their weight in the filled states can be too high.", "These states are calculated without spin–orbit coupling, which would split Eu 4f and Sb 5p.", "The remaining notes are on the crystal's structure and ground state.", "Nearly all the compounds of Ra from which the hull is built are copies of like elements' compounds, so a missing competing phase is likelier than usual.", "r²SCAN puts Eu's filled 4f levels too high, which narrows the gap of a compound of divalent Eu or closes it, and its volume can be 5% too small. It also binds trivalent Eu too weakly, by about 0.6 eV for each Eu atom beyond its usual error, in our test against measurement.", "Beside the open 4f shell of trivalent Ce, Eu or Yb, the gap in r²SCAN usually opens at the 4f levels, and was 4 to 8 times too narrow in our tests on five oxides.", "r²SCAN can choose the wrong magnetic order, or give one to a crystal that really has none."], "caution": "The crystal's structure or ground state is in some doubt; see the notes after the results.", "structure": {"cell": {"a": 8.598}, "sites": [["Ra", "8c", 0.25, 0.25, 0.25], ["Eu", "4a", 0, 0, 0], ["Sb", "4b", 0.5, 0.5, 0.5], ["O", "24e", 0.2668, 0, 0]], "relaxed_in": "r²SCAN", "starting_structure": "a guess, made by putting other elements into another crystal's structure, with its cell estimated from like compounds, by learned potentials and a fit to DFT's volumes"}, "values": {"filled_shells": {"Eu 5d": {"electrons_per_atom": 1.4, "centre_eV": -3.07, "lower_mark_eV": -8.4, "upper_mark_eV": -1.6}, "Eu 4f": {"electrons_per_atom": 6.2, "centre_eV": -1.0, "lower_mark_eV": -2.0, "upper_mark_eV": -0.3}, "Sb 5s": {"electrons_per_atom": 0.7, "centre_eV": -7.58, "lower_mark_eV": -8.6, "upper_mark_eV": -7.4}, "Sb 5p": {"electrons_per_atom": 1.1, "centre_eV": -4.33, "lower_mark_eV": -4.9, "upper_mark_eV": -3.7}, "O 2p": {"electrons_per_atom": 5.1, "centre_eV": -2.02, "lower_mark_eV": -4.8, "upper_mark_eV": -0.8}}, "shares_within_0.3_eV_of_the_valence_band_top_percent": {"Eu 4f": 65, "O 2p": 32, "Ra 6d": 1, "the rest": 2}, "shares_within_0.3_eV_of_the_conduction_band_bottom_percent": {"Eu 4f": 87, "O 2p": 10, "the rest": 2}, "shares_of_the_highest_filled_state_percent": {"Eu 4f": 54, "O 2p": 44, "the rest": 2}, "shares_of_the_lowest_empty_state_percent": {"Eu 4f": 96, "O 2p": 2, "Sb 5s": 1, "the rest": 2}, "other_spins_edge_below_the_valence_band_top_eV": 0.5, "other_spins_edge_above_the_conduction_band_bottom_eV": 3.67, "top_and_bottom_have_opposite_spins": false}, "ground_state": {"method": "r²SCAN", "program": "our DFT code", "energy_above_hull_meV_per_atom": 0, "magnetic_order": "ferromagnetic"}, "notes_on_the_results": {"notes": ["The remaining notes are on the crystal's structure and ground state.", "Its Eu has a moment of about 6 μB, which marks it as trivalent, or nearly so. The real trivalent ion has no moment in its ground state, since its orbital moment, which is left out here, cancels its spin. r²SCAN also puts its one empty majority-spin 4f level at or just above the Fermi level, which closes any real gap or makes it far too narrow.", "A distortion to a lower symmetry strains the crystal by up to 0.3%, which is averaged out in the structure that is given."]}, "run_times": {"this_property": ["Our DFT code, r²SCAN single point with density of states, 2 runs (10 atoms, 6×6×6 k-mesh, 11×11×11 k-mesh for the density of states, spin-polarised): 40 to 51 s each on 16 vCPUs (Intel Xeon).", "Of these, the runs added for the analysis of the shells (methods run: r²SCAN) used 14 vCPU-minutes.", "Of these, the runs added for the analysis of the band edges (methods run: r²SCAN) used 11 vCPU-minutes.", "A calculation may also rest on runs that weren't added for it."]}}